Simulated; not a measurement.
{"film": "amorphous In–Ga oxide (In:Ga = 1:2)", "defect": "one added H", "series": "Added H atoms in amorphous In–Ga oxide (In:Ga = 1:2), from site to site", "method": "Plane-wave PAW DFT in our DFT code, at the one k-point (¼, ¼, ¼) and at the film's own fixed lattice. r²SCAN found the structures, with the middle of a smooth cutoff at 330 eV in the searches and then at 540 eV. HSE06, DD-PBE0 and HISS are single points at those structures, at 510 eV. DD-PBE0 has 1/ε∞ = 0.284 of exact exchange, by the film's calculated ε∞, and HISS is a double range-separated hybrid. An even number of electrons was relaxed without spin, and then tested for a lower magnetic state in r²SCAN, but in the hybrids only at saddles with a narrow gap. \"HSE06, relaxed\" is no single point, but has each structure converged again in HSE06. At each charge DFT relaxed starting structures about the site, and for a full shell that stayed there a learned potential proposed more. The lowest form at the site was taken, which needn't be the lowest in the cell. Where hops were searched, it then settled, step by step, into any lower minimum that it reaches with its electrons kept, either over less than 0.2 eV or, if that minimum is no hop away, by a way no higher than its lowest hop. Values are for the settled form unless they say otherwise. H was searched throughout one sphere, of radius 3.5 Å about an O, so its forms lie at different places. At +1 it's a hydroxyl. At −1 it was searched as H⁻ on metal, and separately as a hydroxyl beside two electrons that metals trap within 4.2 Å of the H, and a level takes the lower of those in each method unless it says otherwise. That second search mostly began by drawing two metals together as the O between them made way. It had no learned potential, hops or settling, so how fast its form arises is unknown, and charge 0 wasn't started from it. A hop moves an O or H by over 1.5 Å to another site, or changes what an H is bonded to. It keeps any trapped electrons at every minimum and saddle on its way, and in r²SCAN has a barrier back of at least 0.15 eV. Its barrier is r²SCAN's highest saddle over the start, with no zero-point energy or correction for images. Where it has several, those within 0.1 eV of that one were tested too, and some lower ones, as where its prefactor is large. Its rate adds the waiting time over any of them that lengthens the wait by a quarter or more in some method. An untested one may still be the slowest. A rate is along that one way, and counts no time in any minimum but the start. A hop's end may fall further. A single hop may be undone, so these aren't the activation energies of diffusion. Climbing-image nudged elastic bands (NEBs) ran towards the likeliest neighbouring minima. A saddle was sought at each hump, and any that converged was relaxed down both sides, until saddles, or NEBs with no hump, joined the two ends, or a few rounds had run. The lowest hops found are given, with each sort of end in turn. Rates are from harmonic transition-state theory with quantum modes and no thermal expansion, times Skodje and Truhlar's tunnelling factor for a parabolic barrier. A prefactor is one saddle's rate divided by exp(−barrier/kT), so it includes the zero-point energy, which the barrier leaves out. Every method's rate has r²SCAN's prefactor, in which any other mode within 15 cm⁻¹ of zero counts as 15. The modes are the whole cell's, at the lower cutoff. Structures and charges are r²SCAN's. In, Ga and Zn count as bonded to O within 2.65, 2.35 and 2.5 Å, and to H within 2.45, 2.2 and 2.25. A bond to O is broken or made if it passes that by 0.15 Å on both sides. Coordinates are in Å from the O, the vacant site, the H or the middle of two H.", "film's_making": "The film is modelled by 8 cubic, periodic and stoichiometric cells of 180 atoms, with no surface and no hydrogen of their own. A learned potential cooled each from a melt, at 10 K/ps from 1,900 to 700 K, at no pressure. r²SCAN relaxed the cells to zero pressure, though a cube keeps a shear stress of about 1 GPa, and aged them: it put a vacancy (neutral, and +2) or a proton at each O, or a hydride beside each metal atom, relaxed, undid that and relaxed again, and kept any form that was over 0.04 eV lower with no O–O or metal–metal bond. A wider search can still find lower ones. A sputtered or ALD film isn't made so, and its structure may differ.", "known_errors": "At 34 sites r²SCAN's search was repeated with twice the effort and another seed. Of their 50 lowest barriers, 37 stayed within 0.05 eV. The rest moved by a median of 24%, and three several-fold, mostly as the defect began in another form. At the full cutoff and with opposite finite differences, 12 hops' r²SCAN prefactors moved by 0.08 of a decade (root mean square; 20%), but the harmonic approximation itself wasn't tested. Converged again in cells eight times as large, in r²SCAN at the lower cutoff, 61 barriers moved by 0.10 eV (root mean square; 12% of their mean), and most where the defect rearranges the film widely. Nine more had saddles whose filled level lay over r²SCAN's conduction edge or within 0.3 eV of it, and at least four of those ionised. Even with their electrons kept at the defect, the nine fell by 25% on average (17% in HSE06 at those structures), and two by over 75%. At the same structures, 31 r²SCAN barriers differed in VASP by 0.05 eV (root mean square; 6%). Against the RPA at the same structures, 36 barriers of defects with H were on average 12% lower in r²SCAN, and 7 to 8% in HSE06 and DD-PBE0, while HISS's scattered by 12%. For 24 of bare vacancies, the root mean square difference was 5% in HSE06 and DD-PBE0, 10% in r²SCAN and 14% in HISS. ", "lab_check": "We found no measurement of single hops in a film, or of H⁻'s, so only H⁺'s long-range diffusion was tested. For H⁺ in crystalline In₂O₃, HSE06's diffusivity at 450 °C was 6 times the measured one, within our bar of 30 times, but its activation energy was 44% (0.21 eV) too high, which misses our bar of 25%. In amorphous InGaZnO₄, HSE06's diffusivity (a geometric mean of eight cells) was off from four measured ones by a factor of 12 (from the logarithms' root mean square), within the bar of 30, being about 12 times too low at 100 °C and 19 times too high at 400. Its activation energy was 54% (0.44 eV) over the slope through those four, which misses the bar of 25%, and the other methods' were 46 to 68% over. The search was widened after the first comparison, in which HSE06 had a factor of 14 and 61%. The four are from one study, by way of a later paper's figure, of films rich in H whose ratio we took to be 1:1:1, and don't lie on one line: deuterium's slope up to 200 °C is 0.89 eV, and H's from 300 °C is 1.29. In crystalline ZnO, where we set no bar as measured slopes disagree, HSE06's diffusivity at 300 °C was about 85 times two measured ones, which traps may lower. Models of films' anneals and transistors' drift that were built on like calculations have missed their tests against measurements.", "cell": {"atoms": "In24 Ga48 O108", "side_Å": 13.07, "film's_density_g/cm³": 5.82}, "site": "cell 6, site 160, an O that was chosen at random, apart from its cell's others", "charges": [{"charge": "+1", "start": {"hydrogen_is": "a hydroxyl", "hydrogen": [{"nearest_O_Å": 0.991, "next_O_Å": 1.8, "between_those_O_Å": 2.78, "nearest_O's_metals": "Ga at 1.91 Å (4 O), In at 2.29 Å (6 O), In at 2.33 Å (6 O)", "Bader_charge_e": 0.61}]}, "search": "17 relaxations at neighbouring places, 28 NEBs and 34 saddles", "hops": [{"hop": "the proton moves to another O", "saddles_on_the_way": 2, "at_the_highest": "H turns on its O", "H_moves_Å": [2.96], "film's_change": {"furthest_move": "O by 0.46 Å", "bonds_made": "1 Ga–O"}, "saddle": {"its_unstable_mode_moves_most": "H", "hydrogen": [{"nearest_O_Å": 0.965, "next_O_Å": 2.1, "between_those_O_Å": 2.93, "nearest_O's_metals": "Ga at 1.87 Å (4 O), In at 2.20 Å (6 O)", "Bader_charge_e": 0.59}], "atoms_within_3.5_Å_of_the_moving_H_xyz": "H 0.00 0.00 0.00; O -0.34 -0.52 0.74; O 0.52 -0.08 -2.03; In -1.48 -0.10 -1.68; O -0.52 2.21 -0.28; O 2.18 0.59 0.53; In 1.59 -1.05 1.64; Ga 1.48 2.17 -0.12; Ga -1.85 -1.55 1.11; Ga 1.26 -1.77 -1.91; O -0.41 -2.63 -1.28; O -2.85 -1.03 -0.39; O 2.01 -2.32 -0.35; O -0.40 1.67 2.69; Ga -1.30 2.60 1.40; O 0.51 -2.95 1.80", "imaginary_wavenumber_cm⁻¹": 519}, "end": {"hydrogen_is": "a hydroxyl", "hydrogen": [{"nearest_O_Å": 1.026, "next_O_Å": 1.51, "between_those_O_Å": 2.53, "nearest_O's_metals": "Ga at 1.93 Å (4 O), Ga at 2.11 Å (5 O), Ga at 2.24 Å (5 O)", "Bader_charge_e": 0.61}]}, "end_over_the_start_eV": {"r²SCAN": 0.41, "HSE06": 0.41, "DD-PBE0": 0.42, "HISS": 0.47, "HSE06, relaxed": 0.41}, "barrier_eV": {"r²SCAN": 0.91, "HSE06": 0.88, "DD-PBE0": 0.87, "HISS": 0.84, "HSE06, relaxed": 0.88}, "barrier's_range_across_methods": {"eV": 0.07, "percent_of_their_mean": 8}, "zero-point_change_eV": -0.03, "rates": {"100 °C": {"prefactor_THz": 28.0, "log10_of_the_rate_per_second": {"r²SCAN": 1.1, "HSE06": 1.6, "DD-PBE0": 1.7, "HISS": 2.1, "HSE06, relaxed": 1.6}, "range_in_decades": 0.9, "H's_rate_over_D's": 1.5}, "250 °C": {"prefactor_THz": 27.0, "log10_of_the_rate_per_second": {"r²SCAN": 4.6, "HSE06": 5.0, "DD-PBE0": 5.1, "HISS": 5.3, "HSE06, relaxed": 5.0}, "range_in_decades": 0.7, "H's_rate_over_D's": 1.4}, "400 °C": {"prefactor_THz": 27.0, "log10_of_the_rate_per_second": {"r²SCAN": 6.6, "HSE06": 6.9, "DD-PBE0": 6.9, "HISS": 7.1, "HSE06, relaxed": 6.9}, "range_in_decades": 0.5, "H's_rate_over_D's": 1.3}}}, {"hop": "the proton moves to another O", "saddles_on_the_way": 1, "H_moves_Å": [1.83], "film's_change": {"furthest_move": "Ga by 1.01 Å", "move_over_0.5_Å": "1 Ga", "bonds_broken": "1 In–O and 1 Ga–O", "bonds_made": "1 In–O and 2 Ga–O"}, "saddle": {"its_unstable_mode_moves_most": "H", "hydrogen": [{"nearest_O_Å": 1.111, "next_O_Å": 1.38, "between_those_O_Å": 2.47, "nearest_O's_metals": "Ga at 1.88 Å (4 O), In at 2.29 Å (6 O), In at 2.30 Å (6 O)", "Bader_charge_e": 0.62}], "atoms_within_3.5_Å_of_the_moving_H_xyz": "H 0.00 0.00 0.00; O 0.56 -0.03 -0.96; O -0.72 -0.28 1.14; Ga -0.41 -1.59 -1.38; Ga 0.17 0.98 2.15; O 1.90 -0.43 1.72; O 0.89 2.25 0.99; In 2.69 -0.51 -0.23; O -1.61 -0.57 -2.42; O -0.94 -2.81 -0.17; O 1.77 -2.47 0.00; In -0.04 0.80 -3.00; In -1.39 -2.10 1.82; O -1.74 2.65 -0.25; Ga -0.03 3.20 -0.28; O 0.71 2.75 -1.99", "imaginary_wavenumber_cm⁻¹": 380}, "end": {"hydrogen_is": "a hydroxyl", "hydrogen": [{"nearest_O_Å": 0.988, "next_O_Å": 1.75, "between_those_O_Å": 2.73, "nearest_O's_metals": "Ga at 1.91 Å (5 O), In at 2.10 Å (6 O)", "Bader_charge_e": 0.61}]}, "end_over_the_start_eV": {"r²SCAN": 0.54, "HSE06": 0.6, "DD-PBE0": 0.62, "HISS": 0.7, "HSE06, relaxed": 0.6}, "barrier_eV": {"r²SCAN": 0.93, "HSE06": 1.01, "DD-PBE0": 1.05, "HISS": 1.17, "HSE06, relaxed": 1.01}, "barrier's_range_across_methods": {"eV": 0.25, "percent_of_their_mean": 24}, "zero-point_change_eV": -0.14, "rates": {"100 °C": {"prefactor_THz": 1300.0, "log10_of_the_rate_per_second": {"r²SCAN": 2.6, "HSE06": 1.5, "DD-PBE0": 1.0, "HISS": -0.7, "HSE06, relaxed": 1.4}, "range_in_decades": 3.3, "H's_rate_over_D's": 2.8}, "250 °C": {"prefactor_THz": 480.0, "log10_of_the_rate_per_second": {"r²SCAN": 5.8, "HSE06": 4.9, "DD-PBE0": 4.6, "HISS": 3.4, "HSE06, relaxed": 4.9}, "range_in_decades": 2.4, "H's_rate_over_D's": 2.1}, "400 °C": {"prefactor_THz": 290.0, "log10_of_the_rate_per_second": {"r²SCAN": 7.5, "HSE06": 6.9, "DD-PBE0": 6.6, "HISS": 5.7, "HSE06, relaxed": 6.9}, "range_in_decades": 1.8, "H's_rate_over_D's": 1.8}}}, {"hop": "the proton moves to another O", "saddles_on_the_way": 1, "H_moves_Å": [2.45], "film's_change": {"furthest_move": "In by 0.74 Å", "move_over_0.5_Å": "1 In", "bonds_broken": "1 In–O and 1 Ga–O", "bonds_made": "2 In–O"}, "saddle": {"its_unstable_mode_moves_most": "H", "hydrogen": [{"nearest_O_Å": 1.203, "next_O_Å": 1.28, "between_those_O_Å": 2.45, "nearest_O's_metals": "Ga at 1.85 Å (4 O), In at 2.30 Å (6 O), In at 2.34 Å (6 O)", "Bader_charge_e": 0.59}], "atoms_within_3.5_Å_of_the_moving_H_xyz": "H 0.00 0.00 0.00; O -0.30 -0.01 -1.17; O 0.56 -0.31 1.11; In 1.89 -0.66 -0.63; Ga -1.82 -0.98 -0.78; Ga -1.08 0.98 1.84; O -2.14 -0.34 0.96; O -0.34 2.33 0.82; O 0.78 -2.48 -0.25; Ga 0.87 -2.22 1.57; O 2.39 1.20 -1.34; O -1.97 -2.74 -0.24; O 2.61 1.59 1.59; In -1.09 0.70 -3.21", "imaginary_wavenumber_cm⁻¹": 1139}, "end": {"hydrogen_is": "a hydroxyl", "hydrogen": [{"nearest_O_Å": 0.989, "next_O_Å": 1.66, "between_those_O_Å": 2.64, "nearest_O's_metals": "Ga at 1.99 Å (5 O), In at 2.17 Å (6 O), In at 2.27 Å (7 O)", "Bader_charge_e": 0.6}]}, "end_over_the_start_eV": {"r²SCAN": 0.14, "HSE06": 0.07, "DD-PBE0": 0.04, "HISS": -0.09, "HSE06, relaxed": 0.08}, "barrier_eV": {"r²SCAN": 1.07, "HSE06": 1.06, "DD-PBE0": 1.07, "HISS": 1.09, "HSE06, relaxed": 1.06}, "barrier's_range_across_methods": {"eV": 0.04, "percent_of_their_mean": 3}, "zero-point_change_eV": -0.12, "rates": {"100 °C": {"prefactor_THz": 920.0, "log10_of_the_rate_per_second": {"r²SCAN": 0.5, "HSE06": 0.7, "DD-PBE0": 0.5, "HISS": 0.2, "HSE06, relaxed": 0.7}, "range_in_decades": 0.5, "H's_rate_over_D's": 5.8}, "250 °C": {"prefactor_THz": 220.0, "log10_of_the_rate_per_second": {"r²SCAN": 4.0, "HSE06": 4.1, "DD-PBE0": 4.0, "HISS": 3.8, "HSE06, relaxed": 4.2}, "range_in_decades": 0.4, "H's_rate_over_D's": 3.1}, "400 °C": {"prefactor_THz": 120.0, "log10_of_the_rate_per_second": {"r²SCAN": 6.0, "HSE06": 6.1, "DD-PBE0": 6.0, "HISS": 5.9, "HSE06, relaxed": 6.1}, "range_in_decades": 0.3, "H's_rate_over_D's": 2.4}}}]}, {"charge": "−1", "start": {"hydrogen_is": "H on metal", "hydrogen": [{"nearest_O_Å": 2.452, "its_metals": "In at 1.85 Å (5 O), In at 1.97 Å (6 O)", "Bader_charge_e": -0.44}]}, "search": "22 relaxations at neighbouring places, 20 NEBs and 28 saddles", "ionising": "It can give electrons to the conduction band, as it becomes a hydroxyl. In r²SCAN the lowest such way found has its top 1.06 eV over the start. That is only an upper bound, and has no rate, since the band lies well over its true edge at this k-point.", "hops": [{"hop": "H moves among the metals", "saddles_on_the_way": 2, "H_moves_Å": [2.49], "film's_change": {"furthest_move": "O by 0.60 Å", "move_over_0.5_Å": "2 O", "bonds_broken": "1 Ga–O", "bonds_made": "1 In–O"}, "saddle": {"its_unstable_mode_moves_most": "H", "hydrogen": [{"nearest_O_Å": 2.284, "its_metals": "In at 1.86 Å (6 O), In at 2.08 Å (6 O)", "Bader_charge_e": -0.47}], "atoms_within_3.5_Å_of_the_moving_H_xyz": "H 0.00 0.00 0.00; In 1.75 -0.11 0.63; In -0.62 1.94 -0.46; Ga -0.33 -0.75 -2.09; Ga -1.55 -0.94 1.31; O 0.15 -1.47 1.74; O -1.63 0.43 -1.58; O 1.53 1.66 -0.66; O -1.84 0.88 1.22; O 1.32 -1.45 -1.46; O -2.21 -2.17 0.02", "imaginary_wavenumber_cm⁻¹": 151}, "end": {"hydrogen_is": "H on metal", "hydrogen": [{"nearest_O_Å": 2.232, "its_metals": "Ga at 1.64 Å (4 O), Ga at 1.79 Å (4 O)", "Bader_charge_e": -0.5}]}, "end_over_the_start_eV": {"r²SCAN": 0.19, "HSE06": 0.25, "DD-PBE0": 0.26, "HISS": 0.3, "HSE06, relaxed": 0.25}, "barrier_eV": {"r²SCAN": 0.48, "HSE06": 0.49, "DD-PBE0": 0.51, "HISS": 0.57, "HSE06, relaxed": 0.5}, "barrier's_range_across_methods": {"eV": 0.09, "percent_of_their_mean": 17}, "zero-point_change_eV": -0.03, "rates": {"100 °C": {"prefactor_THz": 20.0, "log10_of_the_rate_per_second": {"r²SCAN": 6.8, "HSE06": 6.7, "DD-PBE0": 6.5, "HISS": 5.6, "HSE06, relaxed": 6.6}, "range_in_decades": 1.2, "H's_rate_over_D's": 1.1}, "250 °C": {"prefactor_THz": 18.0, "log10_of_the_rate_per_second": {"r²SCAN": 8.6, "HSE06": 8.5, "DD-PBE0": 8.4, "HISS": 7.8, "HSE06, relaxed": 8.5}, "range_in_decades": 0.8, "H's_rate_over_D's": 1.1}, "400 °C": {"prefactor_THz": 17.0, "log10_of_the_rate_per_second": {"r²SCAN": 9.6, "HSE06": 9.6, "DD-PBE0": 9.4, "HISS": 9.0, "HSE06, relaxed": 9.5}, "range_in_decades": 0.6, "H's_rate_over_D's": 1.1}}}, {"hop": "from H on metal to a hydroxyl", "saddles_on_the_way": 1, "H_moves_Å": [2.98], "film's_change": {"furthest_move": "In by 0.54 Å", "move_over_0.5_Å": "1 In", "bonds_broken": "2 In–O"}, "saddle": {"its_unstable_mode_moves_most": "H", "hydrogen": [{"nearest_O_Å": 1.438, "next_O_Å": 2.7, "between_those_O_Å": 2.65, "nearest_O's_metals": "Ga at 1.84 Å (4 O), Ga at 2.04 Å (5 O), In at 2.12 Å (6 O)", "its_metals": "In at 1.71 Å (4 O), In at 2.16 Å (6 O)", "Bader_charge_e": -0.08}], "atoms_within_3.5_Å_of_the_moving_H_xyz": "H 0.00 0.00 0.00; O -0.31 0.25 -1.38; In 0.75 -0.89 1.26; In -1.85 1.10 -0.20; O 0.15 -2.36 -1.30; Ga -1.38 -1.40 -1.93; O 2.57 -1.13 0.14; Ga 0.37 1.73 -2.24; O 1.54 1.29 2.04; O -0.76 2.66 0.84; Ga 1.09 2.63 0.77; O -2.84 -0.50 -1.20; O -2.76 -0.07 1.46; O -0.93 -2.33 2.00; O 1.57 2.62 -1.03; O 2.28 0.19 -2.44; O -1.20 2.65 -1.90", "imaginary_wavenumber_cm⁻¹": 741}, "end": {"hydrogen_is": "a hydroxyl", "hydrogen": [{"nearest_O_Å": 0.974, "next_O_Å": 1.93, "between_those_O_Å": 2.88, "nearest_O's_metals": "Ga at 1.87 Å (4 O), In at 2.32 Å (6 O), Ga at 2.34 Å (5 O)", "Bader_charge_e": 0.6}], "trapped_electrons": {"of_the_highest_filled_level": "In with 4 O has 25% (and gains 0.74 e), In with 6 O has 13% (and gains 0.31 e)", "closest_of_those_metals": "In–In at 2.92 Å, against 3.50 in the perfect film"}}, "end_over_the_start_eV": {"r²SCAN": 0.29, "HSE06": 0.24, "DD-PBE0": 0.28, "HISS": 0.4, "HSE06, relaxed": 0.24}, "barrier_eV": {"r²SCAN": 1.52, "HSE06": 1.5, "DD-PBE0": 1.51, "HISS": 1.56, "HSE06, relaxed": 1.5}, "barrier's_range_across_methods": {"eV": 0.07, "percent_of_their_mean": 4}, "zero-point_change_eV": -0.06, "rates": {"100 °C": {"prefactor_THz": 240.0, "log10_of_the_rate_per_second": {"HSE06": -5.8, "DD-PBE0": -6.1, "HISS": -6.7, "HSE06, relaxed": -5.9}, "range_in_decades": 0.9, "H's_rate_over_D's": 2.0}, "250 °C": {"prefactor_THz": 170.0, "log10_of_the_rate_per_second": {"HSE06": -0.2, "DD-PBE0": -0.4, "HISS": -0.8, "HSE06, relaxed": -0.3}, "range_in_decades": 0.6, "H's_rate_over_D's": 1.6}, "400 °C": {"prefactor_THz": 140.0, "log10_of_the_rate_per_second": {"HSE06": 2.9, "DD-PBE0": 2.8, "HISS": 2.5, "HSE06, relaxed": 2.9}, "range_in_decades": 0.5, "H's_rate_over_D's": 1.5}}, "notes": ["At the saddle, in r²SCAN, the highest filled level lies over the conduction edge or within 0.3 eV of it, so in a larger cell the band may take its electrons.", "At the end, in r²SCAN, the highest filled level lies over the conduction edge or within 0.3 eV of it, so in a larger cell the band may take its electrons."]}]}], "note_on_the_runs": "A run of rough relaxations has up to four, with the time of all and the steps of the longest.", "run_times": ["rough r²SCAN relaxations of a search, in our DFT code, 11 runs (181 atoms): 98 to 1,191 s each on 4 vCPUs (AMD EPYC, Intel Xeon).", "rough r²SCAN bands, with their saddles and descents, in our DFT code, 32 runs (181 atoms): 176 to 4,829 s each on 8 vCPUs (AMD EPYC, Intel Xeon).", "rough r²SCAN bands, with their saddles and descents, in our DFT code, 16 runs (181 atoms): 272 to 3,933 s each on 4 vCPUs (AMD EPYC, Intel Xeon).", "r²SCAN saddle search and single point, in our DFT code, 6 runs (181 atoms): 217 to 874 s each on 8 vCPUs (AMD EPYC, Intel Xeon).", "single points in HSE06, DD-PBE0, HISS, with the search for lower states, in our DFT code, 10 runs (181 atoms): 42 to 125 s each on one H100.", "HSE06 saddle search and single point, in our DFT code, 5 runs (181 atoms): 29 to 42 s each on one H100.", "r²SCAN relaxation and single point, in our DFT code, 5 runs (181 atoms): 238 to 468 s each on 8 vCPUs (AMD EPYC, Intel Xeon).", "HSE06 relaxation and single point, in our DFT code, 5 runs (181 atoms): 24 to 31 s each on one H100.", "the whole cell's rough r²SCAN force constants, by finite differences, in our DFT code, 7 runs (181 atoms): 212 to 265 s each on one H100."]}